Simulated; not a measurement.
{"formula": "Pb(OH)Cl", "space_group": "C2/m", "property": "shifts of the vibrations at Γ with pressure", "method": {"name": "harmonic modes at Γ, from force constants by displacements in r²SCAN+rVV10, in cells with 2% less and more volume, with the shape and atoms relaxed", "program": "The DFT code, with our own scripts for the modes and their slopes", "known_error": "In our tests on 14 insulators without moments, half of 62 measured slopes, all under 10 cm⁻¹ per GPa, were met within 0.4, and nine in ten within 1.1."}, "notes": ["A Grüneisen parameter is −d ln ν/d ln V, and a slope is that times the frequency over the bulk modulus, both at zero pressure and 0 K.", "Under 50 cm⁻¹ neither a Grüneisen parameter nor a slope counts as a value, since a small error in the forces can change them much.", "In our tests, two codes' Grüneisen parameters differed by up to 0.15 for lines above 170 cm⁻¹, and mostly by up to 0.4 for those from 90 to 150, and none under 90 was compared. For a line near 90 cm⁻¹ that pressure softens fast, they were −5.9 and −4.4.", "Polar modes are taken at their transverse frequencies.", "The cell's angles change too, so the axes' changes needn't add up to the volume's.", "The vibrations are calculated without spin–orbit coupling, which can shift them with such heavy atoms.", "The remaining notes are on the crystal's structure and ground state.", "The gap in r²SCAN+rVV10 is typically 20 to 30% too narrow, by our tests.", "With spin–orbit coupling a gap in r²SCAN+rVV10 is usually too narrow, so it needn't be nearer the real one than the gap without."], "structure": {"cell": {"a": 10.811, "b": 3.996, "c": 7.202, "beta": 117.46}, "sites": [["Pb", "4i", 0.1716, 0, 0.2379], ["O", "4i", 0.2002, 0, 0.5875], ["H", "4i", 0.1177, 0, 0.6078], ["Cl", "4i", 0.4334, 0, 0.1928]], "relaxed_in": "r²SCAN+rVV10", "starting_structure": "a measured one from the Crystallography Open Database"}, "values": {"highest_mode_slope_cm-1_per_GPa": 4.3, "highest_mode_gruneisen_parameter": 0.04, "least_gruneisen_parameter_of_modes_from_50_cm-1": -0.56, "modes": [{"frequency_cm-1": 46, "symmetry": "Ag", "allowed_in": "Raman", "gruneisen_parameter": null, "slope_cm-1_per_GPa": null, "kinetic_energy_and_motion": "Pb 96%"}, {"frequency_cm-1": 55, "symmetry": "Bg", "allowed_in": "Raman", "gruneisen_parameter": 1.1, "slope_cm-1_per_GPa": 1.6, "kinetic_energy_and_motion": "Pb 99%"}, {"frequency_cm-1": 78, "symmetry": "Bu", "allowed_in": "infrared", "gruneisen_parameter": 3.3, "slope_cm-1_per_GPa": 7.0, "kinetic_energy_and_motion": "Cl 84%, Pb 16%"}, {"frequency_cm-1": 85, "symmetry": "Au", "allowed_in": "infrared", "gruneisen_parameter": 3.6, "slope_cm-1_per_GPa": 8.2, "kinetic_energy_and_motion": "Cl 80%, Pb 17%"}, {"frequency_cm-1": 86, "symmetry": "Ag", "allowed_in": "Raman", "gruneisen_parameter": 3.9, "slope_cm-1_per_GPa": 9.0, "kinetic_energy_and_motion": "Cl 87%"}, {"frequency_cm-1": 109, "symmetry": "Bg", "allowed_in": "Raman", "gruneisen_parameter": 3.0, "slope_cm-1_per_GPa": 9.0, "kinetic_energy_and_motion": "Cl 99%"}, {"frequency_cm-1": 113, "symmetry": "Bu", "allowed_in": "infrared", "gruneisen_parameter": 3.4, "slope_cm-1_per_GPa": 10.4, "kinetic_energy_and_motion": "Cl 83%, Pb 16%"}, {"frequency_cm-1": 114, "symmetry": "Ag", "allowed_in": "Raman", "gruneisen_parameter": 0.2, "slope_cm-1_per_GPa": 0.7, "kinetic_energy_and_motion": "Pb 72%, Cl 23%"}, {"frequency_cm-1": 138, "symmetry": "Ag", "allowed_in": "Raman", "gruneisen_parameter": 2.4, "slope_cm-1_per_GPa": 9.2, "kinetic_energy_and_motion": "Cl 81%, Pb 17%"}, {"frequency_cm-1": 246, "symmetry": "Au", "allowed_in": "infrared", "gruneisen_parameter": 1.45, "slope_cm-1_per_GPa": 9.7, "kinetic_energy_and_motion": "O 83%; shifts OH groups"}, {"frequency_cm-1": 288, "symmetry": "Bg", "allowed_in": "Raman", "gruneisen_parameter": 0.77, "slope_cm-1_per_GPa": 6.0, "kinetic_energy_and_motion": "O 96%; shifts OH groups"}, {"frequency_cm-1": 291, "symmetry": "Bu", "allowed_in": "infrared", "gruneisen_parameter": 0.43, "slope_cm-1_per_GPa": 3.4, "kinetic_energy_and_motion": "O 86%; shifts OH groups"}, {"frequency_cm-1": 294, "symmetry": "Ag", "allowed_in": "Raman", "gruneisen_parameter": 0.95, "slope_cm-1_per_GPa": 7.6, "kinetic_energy_and_motion": "O 90%; shifts OH groups"}, {"frequency_cm-1": 319, "symmetry": "Bu", "allowed_in": "infrared", "gruneisen_parameter": 0.5, "slope_cm-1_per_GPa": 4.3, "kinetic_energy_and_motion": "O 84%; shifts OH groups"}, {"frequency_cm-1": 333, "symmetry": "Ag", "allowed_in": "Raman", "gruneisen_parameter": 0.41, "slope_cm-1_per_GPa": 3.7, "kinetic_energy_and_motion": "O 90%; shifts OH groups"}, {"frequency_cm-1": 579, "symmetry": "Bg", "allowed_in": "Raman", "gruneisen_parameter": -0.56, "slope_cm-1_per_GPa": -8.8, "kinetic_energy_and_motion": "H 97%; turns OH groups"}, {"frequency_cm-1": 613, "symmetry": "Au", "allowed_in": "infrared", "gruneisen_parameter": -0.24, "slope_cm-1_per_GPa": -4.0, "kinetic_energy_and_motion": "H 91%; turns OH groups"}, {"frequency_cm-1": 677, "symmetry": "Bu", "allowed_in": "infrared", "gruneisen_parameter": -0.24, "slope_cm-1_per_GPa": -4.4, "kinetic_energy_and_motion": "H 89%; turns OH groups"}, {"frequency_cm-1": 742, "symmetry": "Ag", "allowed_in": "Raman", "gruneisen_parameter": 0.07, "slope_cm-1_per_GPa": 1.3, "kinetic_energy_and_motion": "H 93%; turns OH groups"}, {"frequency_cm-1": 3720, "symmetry": "Bu", "allowed_in": "infrared", "gruneisen_parameter": 0.04, "slope_cm-1_per_GPa": 4.1, "kinetic_energy_and_motion": "H 94%; stretches O–H"}, {"frequency_cm-1": 3721, "symmetry": "Ag", "allowed_in": "Raman", "gruneisen_parameter": 0.04, "slope_cm-1_per_GPa": 4.3, "kinetic_energy_and_motion": "H 94%; stretches O–H"}], "bulk_modulus_GPa": 37, "percent_change_of_axes_for_1_percent_of_volume": {"a": 0.21, "b": 0.26, "c": 0.38}}, "ground_state": {"method": "r²SCAN+rVV10", "program": "dft", "energy_above_hull_meV_per_atom": 0, "magnetic_order": "none"}, "notes_on_the_results": {"notes": ["A separate calculation of its harmonic spectrum, by frozen waves, found no imaginary mode at its own wavevectors."]}, "run_times": {"this_property": ["r²SCAN+rVV10 relaxation in a fixed cell, 7 runs (8 atoms, 288 k-points): from 8 s (1 step) to 18 s (5 steps) on 16 vCPUs (AMD EPYC), summing to 90 s.", "r²SCAN+rVV10 finite-difference Γ-point phonons with their ground state, 3 runs (8 atoms, 72 k-points): 17 to 38 s each on 16 vCPUs, summing to 84 s.", "Together these used 46 vCPU-minutes."]}}